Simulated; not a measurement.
{"formula": "MgTaRu2", "space_group": "Fm-3m", "property": "optical response and colour of a metal", "method": {"name": "r²SCAN", "program": "dft", "known_error": "In our tests on 21 metals, its reflectance near 633 nm missed the measured one by 4 percentage points in the median, but by 19 to 28 in copper, TiN and AuAl₂, and in an earlier test by 38 in VN."}, "notes": ["The spectrum is that of independent particles, without local fields or spin–orbit coupling. The free electrons' damping isn't calculated, but taken as 0.1 eV. The transitions between bands are smeared by 0.1 eV, and their lifetimes, which would smooth peaks and dips, are left out.", "A reflectance is a flat surface's at normal incidence, and the colour is that of its mirror reflection in daylight. They and ε are means over polarisations. The film is free-standing and has that mean ε, and the sunlight is AM1.5G. The sphere is far smaller than the wavelength, and a value for a range is a mean over photon energy. The dip is the lowest clear local minimum from 390 to 750 nm, and its place is only rough.", "The lowest plasmon is taken as the first energy at which ε₁ rises through zero with an ε₂ under 2, or under 5 if that zero is sharp. The strongest peak of energy loss can lie far higher. Over 8 eV ε₁ often grazes zero, so the plasmon can be many eV wide, and another zero could have counted. Its energy hasn't been tested against measurement."], "structure": {"cell": {"a": 6.22}, "sites": [["Mg", "4a", 0, 0, 0], ["Ta", "4b", 0.5, 0.5, 0.5], ["Ru", "8c", 0.25, 0.25, 0.25]], "relaxed_in": "r²SCAN", "starting_structure": "a calculated one from the Materials Project"}, "values": {"unscreened_plasma_energy_of_free_electrons_eV": 5.01, "lowest_plasmon_eV": 19.62, "interband_onset_eV": null, "reflectance_percent": {"450 nm": 47, "550 nm": 48, "633 nm": 52, "650 nm": 51}, "permittivity_at_633_nm": {"ε1": 11, "ε2": 24}, "dip_in_reflectance": {"wavelength_nm": 520, "reflectance_percent": 47}, "interband_ε2": {"0.5 eV": 91, "0.75 eV": 18, "1 eV": 8.0, "1.25 eV": 12, "1.5 eV": 12, "2 eV": 23, "3 eV": 24, "5 eV": 11}, "colour_CIELAB": {"L*": 75, "a*": 3, "b*": 1, "C*": 3}, "sunlight_absorbed_by_an_opaque_piece_percent": 46, "daylight_through_a_10_nm_film_percent": 22, "absorption_of_a_small_sphere_in_water_um2_per_um3": {"400 to 700 nm": 8.5, "700 to 1350 nm": 6.8}, "mean_interband_ε2_from_800_to_2500_nm": 20}, "ground_state": {"method": "r²SCAN", "program": "dft", "energy_above_hull_meV_per_atom": 11, "magnetic_order": "none"}, "notes_on_the_results": {"notes": ["The mean ε₁ first rises through zero at 1.24 eV, but with an ε₂ of 14 that is too damped to count as a plasmon. The lowest zero that is sharp, or has little loss, is the plasmon at 19.62 eV.", "Up to 8 eV, the mean ε₂ of the transitions between bands has local peaks of 23 at 2.0 eV and 30 at 3.3 eV. It is already over 1 at 0.3 eV, the lowest energy that is looked at, so no onset is given. A clear window, in which it stays under 1 just above the plasmon, is looked for only where the plasmon lies under 5 eV.", "Between 0.5 and 5 eV, a small sphere of it in water absorbs with its most prominent peak at 1.26 eV, where its cross-section for each volume is 9.1 μm² per μm³ and ε is 0.94 + 13i. By 5 eV that cross-section has risen further, to 47. The sphere's plasmon needs ε₁ near −3.5 and a small ε₂.", "The remaining notes are on the crystal's structure and ground state.", "The crystal lies 11 meV per atom above another structure of this formula, one from OQMD in space group P4/mmm."]}, "run_times": {"this_property": ["r²SCAN single point with independent-particle optics (4 atoms, 1,024 k-points, 63 bands, k·p interpolation between the k-points): 21 s on 4 vCPUs (AMD EPYC)."]}}